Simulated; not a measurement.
{"formula": "Sr3CoIrO6", "space_group": "R-3c", "property": "magnetic ground state among collinear orders", "method": {"name": "r²SCAN", "program": "The DFT code, and the DFT code for spin–orbit coupling, in r²SCAN's locally collinear form", "known_error": "On insulators without a U in our tests, it told rightly whether a magnet has a net moment or is an antiferromagnet in 124 of 135, missed measured ordered moments by 0.4 μB on average, and gave an order to 9 of 22 that really have none. Its competing phases and elements may have used any of our builds. Put on one zero, their energies agreed within 0.13 meV per atom in nine of ten, but about one magnetic run in fifty ended in another state."}, "notes": ["The moments are spins alone, and a site's is that within a sphere whose radius is about 0.4 of its atom's shortest bond. That holds only a third to three quarters of a 4d or 5d ion's spin.", "The values with spin–orbit coupling rest on a further run, with no atom moved and the spins started along c. All the others leave it out.", "The magnetic orders were compared without spin–orbit coupling, which is strong on Ir, and can change which is lowest."], "caution": "Some of these results are doubtful; see the notes after them.", "values": {"magnetic_order": "ferromagnetic", "kind_of_order_is_decided_in_this_method": false, "net_moment_μB_per_formula_unit": 4.0, "magnetisation_T": 0.32, "site_moments_μB": {"Co": 2.64, "Ir": 0.42, "O": 0.11}, "with_spin_orbit": {"sizes_of_spin_moments_μB": {"Co": 2.61, "Ir": 0.24}, "net_spin_moment_μB_per_formula_unit": 3.54}, "without_it_on_the_same_k_points": {"sizes_of_spin_moments_μB": {"Co": 2.64, "Ir": 0.43}, "net_spin_moment_μB_per_formula_unit": 4.0}, "list_of_orders_from_another_structure_or_filling": [{"order": "spins opposed in none of the Co–Ir pairs at 2.76 Å, all at 5.55 Å and all of the Co–Co pairs at 5.72 Å", "energy_meV_per_magnetic_atom": -0.8}, {"order": "parallel spins", "energy_meV_per_magnetic_atom": 0}, {"order": "spins opposed in half of the Co–Ir pairs at 2.76 Å, half at 5.55 Å and none of the Co–Co pairs at 5.72 Å", "energy_meV_per_magnetic_atom": 65}]}, "measured": ["Measured: ordered moment 3.6 μB (for Co, 4 K, neutron powder diffraction).", "Measured: ordered moment 0.6 μB (for Ir, 4 K, neutron powder diffraction)."], "structure": {"cell": {"a": 9.621, "c": 11.043}, "sites": [["Sr", "18e", 0.3659, 0, 0.25], ["Co", "6a", 0, 0, 0.25], ["Ir", "6b", 0, 0, 0], ["O", "36f", 0.0202, 0.1722, 0.3842]], "relaxed_in": "r²SCAN", "starting_structure": "a calculated one from the Materials Cloud three-dimensional crystals database, as copied in the data set Massive Atomic Diversity"}, "ground_state": {"method": "r²SCAN", "program": "The DFT code, and the DFT code for spin–orbit coupling, in r²SCAN's locally collinear form", "energy_above_hull_meV_per_atom": 8}, "notes_on_the_results": {"notes": ["By their coarse meshes of k-points, the list's energies can be several meV off.", "The runs in the list of orders had another structure, spin state or filling of the orbitals than the ground state, so their energies don't measure the coupling of its spins.", "The magnetic order is undecided, since the lowest states are too close to rank with confidence. One of them has opposed spins and no net moment, and the values are for another.", "No state is clearly lower than this one, of those found from 20 collinear starts. The list's distances and energies, per Co or Ir atom, are from rougher runs with fewer k-points, on one structure close to the final one. With the two compared states relaxed and with the full k-points, the best other state lies 0.7 meV per Co or Ir atom lower. That is so slight that parallel spins are shown by convention. The list leaves out further states, from +65 up.", "Parallel spins gain 197 meV per Co or Ir atom on leaving the crystal's symmetry, under which the electrons share a degenerate level's orbitals equally. That comes from filling some of those orbitals rather than others, together with the distortion, and mostly from the filling if the atoms hardly move.", "A distortion to a lower symmetry strains the crystal by up to 0.7% and shifts atoms by up to 0.08 Å, which is averaged out in the structure that is given. Before that averaging, Co has 6 O (2 at 2.09, 2 at 2.13 and 2 at 2.26 Å).", "Without a U, the gap in r²SCAN of a compound with moments on an open d shell can be several times too narrow.", "The two runs' gaps are 0.39 eV with the coupling and 0.35 eV without it. The gap with the coupling is given as it stands, so its difference from the ground state's own gap includes the change of PAW data. The spins' common axis was held where it started, and another may be lower in energy.", "With spin–orbit coupling, Ir's spin density can point many ways within each atom, and r²SCAN has no unique form for that. The run with it takes the locally collinear form, which follows the spin's direction at each point. The gap and Ir's spin can depend strongly on that choice, and on the code. The projected form, which is the DFT code's default and takes only the spin along one axis, tends to give narrower gaps, and the multicollinear form wider ones. None is known to be the most accurate.", "The integral of the spin density's size, whatever its direction, is 4.01 μB per formula unit with the coupling and 4.15 without it."]}}